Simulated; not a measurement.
{"formula": "RbBePuSe3", "space_group": "P2_1/m", "property": "magnetic ordering temperature, exchange couplings and magnons", "method": {"name": "r²SCAN+rVV10 fit to collinear orders' energies, with a classical Monte Carlo", "program": "The DFT code and UppASD 6.0.2", "known_error": "Our tests had too few crystals with such spins to give its error."}, "notes": ["These values belong to the calculated collinear order, which may well not be the real one, and another order would have others.", "The couplings are from the energies of collinear orders, with the relaxed crystal held. 12 runs were made, in cells of up to 24 atoms. The k-meshes have 30 to 63 points.", "The Curie–Weiss temperature is much rougher than an ordering temperature, and can have the wrong sign where couplings compete.", "With the same couplings, quantum spins S would have mean-field and Curie–Weiss temperatures (S + 1)/S times as large as these classical ones.", "The remaining notes are on the crystal's structure and ground state.", "A partly filled 5f shell has several states in r²SCAN, and a calculation can end in one that is up to 0.1 eV per atom above the lowest, with another gap and another ranking of the magnetic orders.", "r²SCAN puts the filled 5f levels of plutonium too high and the empty ones too low, so the real gap may be much wider than r²SCAN's.", "r²SCAN+rVV10 can choose the wrong magnetic order, or give one to a crystal that really has none."], "caution": "Some of these results are doubtful; see the notes after them.", "values": {"curie_temperature_K": null}, "structure": {"cell": {"a": 9.542, "b": 4.061, "c": 9.451, "beta": 107.25}, "sites": [["Rb", "2e", 0.1985, 0.25, 0.2351], ["Be", "2e", 0.0737, 0.25, 0.6068], ["Pu", "2e", 0.6687, 0.25, 0.1512], ["Se", "2e", 0.1119, 0.25, 0.8463], ["Se", "2e", 0.5402, 0.25, 0.8324], ["Se", "2e", 0.8361, 0.25, 0.4729]], "relaxed_in": "r²SCAN+rVV10", "starting_structure": "a calculated one from the Alexandria database"}, "ground_state": {"method": "r²SCAN+rVV10", "program": "dft", "energy_above_hull_meV_per_atom": 62, "magnetic_order": "ferromagnetic", "kind_of_order_is_decided_in_this_method": false}, "notes_on_the_results": {"notes": ["Because of the f moments of Pu, none of the figures below is given as a value.", "They are fitted to E = −Σ J e·e over pairs of unit vectors, so a positive J favours parallel spins. There are 4 couplings, out to 7.9 Å, which take in those of longer bonds. Of the couplings, 1 is too small to tell from none, and taken as none. The fit has no separate term for one bond within that reach, at 7.08 Å, so its coupling is either missing or taken in by others. The model lacks a coupling between spins two steps apart along a row of neighbours, at 8.1 Å, which no order in a merely doubled cell can show. The fit misses the energies by 0.02 meV per spin, where those energies span 15 meV per spin. The spins are Pu 5.0 μB, by the orders' net moments. Spin–orbit coupling is left out, and the functional describes the f moments of Pu badly, so what follows may be far from the truth.", "The chief couplings in meV, each with the first atom's number of such neighbours: Pu–Pu +6.62 (2 at 4.06 Å), +1.34 (2 at 4.15 Å), +0.10 (2 at 7.93 Å).", "All of one atom's couplings add up to: Pu +16.1 meV.", "In the model this order is stable against every small turn, so no spiral, canting or other order lies lower. But the coupling that the model lacks, two steps along a row, can turn such an order into a spiral, and usually lowers the ordering temperature. So a spiral isn't ruled out for the crystal.", "In a classical Monte Carlo (UppASD) it orders at 9.1 K, against 62 K in mean field. Its couplings of over a twentieth of the strongest join the spins only into chains. The Monte Carlo's figure then rests on what little holds the order together, and on the shape of the sample that was simulated, so it isn't given as a value. Whether and where the real crystal orders would also depend on quantum fluctuations and on the anisotropy, which is left out. The Curie–Weiss temperature is +62 K for these classical spins.", "Magnons, by UppASD's linear spin-wave theory without anisotropy: their band is 12 meV wide, and some spins twist almost freely, at least in one direction, so no stiffness is given for the long waves.", "The remaining notes are on the crystal's structure and ground state.", "The ground state's moments on plutonium are the spins alone, without the orbital moments that spin–orbit coupling brings. The real moments on plutonium, and their order, may be quite different, or they may vanish.", "The magnetic order is undecided, since the lowest states are too close to rank with confidence."]}, "run_times": {"this_property": ["r²SCAN+rVV10 single point, 12 runs (spin-polarised): from 71 s (12 atoms, 63 k-points) to 3.3 min (24 atoms, 30 k-points) on 16 vCPUs (Intel Xeon), summing to 27 min.", "UppASD, classical Heisenberg Monte Carlo temperature scan with the model's ground state and spin waves (2 spins and 6 couplings per cell, supercells of some thousands of spins): 26 s on 16 vCPUs (Intel Xeon).", "Together these used 7.2 vCPU-hours."]}}